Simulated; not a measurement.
{"formula": "SiC", "space_group": "F-43m", "property": "a dopant's or impurity's charge states, levels and formation energy", "of": {"defect": "Mn on Si's site"}, "series": ["Guests on Si's site in SiC (F-43m)", "Mn on Si's site in different crystals"], "results": {"r²SCAN": {"method": {"name": "r²SCAN supercell at one k-point, searched from several starting structures in PBEsol, corrected for its size, and set against HSE06's band edges, with the energies of the states that are stable or nearly so from a larger supercell of 144 atoms", "program": "VASP 6.6.1 for the supercells and the alignment of the band edges, and our DFT code for the host's permittivities, gap in HSE06 and competing phases, with our own scripts for the search, the relaxations and the size correction", "known_error": "As it's run here, against 45 measured levels of 3d metals on a site (19 in Si or Ge), this method was 0.21 eV off on average, or 17% of the gap (101% at worst), and mostly too high, where guessing mid-gap is 24% off. Any that it didn't find in the gap (8) count as at its edge. That missed our pass mark, since it often mistook the change from one guest to another. As it's run here, 30 levels of 3d metals were 0.19 eV from measured ones on average, or 22% of their mean depth, and mostly too high. Any that it didn't find in the gap (1) count as at its edge. The tests of the method as it's run here weren't blind: the calculation, and our rules for which values count, were refined after results on those cases had been seen, though nothing was fitted to them. With earlier builds and no larger supercell, a blind test passed our mark on 28 levels of Ti to Cu, nearly all in tetrahedral semiconductors, whose depths were 0.18 eV from measured ones on average (21% of the mean depth), though both in gaps of over 3.5 eV were 0.8 eV too high. Formation energies were checked only for 8 interstitial 3d metals in Si, and were 0.43 eV (16%) from measured ones on average, and mostly too low.", "formation_energies": "They are VASP's, all lowered by 0.06 eV, which is our DFT code's difference from it on single points at a charge of +1, each with its own elements. That is because VASP's PAW files here are lighter."}, "values": {"host_band_gap_in_HSE06_eV": 2.23, "stable_charges": [1, 0, -1], "transition_levels": [{"charges": "+1/0", "above_valence_band_eV": 1.54, "below_conduction_band_eV": 0.68}, {"charges": "0/-1", "above_valence_band_eV": 2.0, "below_conduction_band_eV": 0.22}], "formation_energy_with_fermi_level_at_valence_band_top_eV": {"+1": 1.06, "0": 2.61, "-1": 4.61, "-2": 7.09}, "formation_energy_with_fermi_level_in_mid_gap_eV": 2.18, "growth_for_these_energies": {"favours_the_defect": "most", "chemical_potentials_from_elements_at_0_K_eV": {"Mn": -0.39, "Si": -0.59}, "in_equilibrium_with": ["elemental C", "solid Mn₅Si₃ from the Materials Project"]}, "unpaired_electrons": {"+1": 2, "0": 3, "-1": 4}, "capture_of_a_carrier": {"charge_before": 0, "captures": "hole", "zero_phonon_line_eV": 1.54, "relaxation_energy_eV": 0.32, "mean_phonon_energy_meV": 79, "huang_rhys_factor": 4.0, "classical_barrier_to_nonradiative_capture_eV": 1.19, "emission_peak_if_radiative_eV": 1.23, "emission_width_at_300_K_eV": 0.39}}, "bader_charges": {"method": "Bader's partition of r²SCAN's density in our DFT code, on VASP's structures and spins, in units of e. They are usually much smaller than formal charges.", "by_the_cell's_charge": {"+1": {"guest": 1.28, "atom_that_it_replaces": 2.89, "nearest_neighbours": [{"element": "C", "count": 4, "mean_charge": -2.34, "in_the_perfect_crystal": -2.89}]}, "0": {"guest": 1.28, "atom_that_it_replaces": 2.89, "nearest_neighbours": [{"element": "C", "count": 4, "mean_charge": -2.5, "in_the_perfect_crystal": -2.89}]}, "−1": {"guest": 1.23, "atom_that_it_replaces": 2.89, "nearest_neighbours": [{"element": "C", "count": 4, "mean_charge": -2.65, "in_the_perfect_crystal": -2.89}]}}}, "second_code": {"method": "Our DFT code repeated the stable states in r²SCAN as single points on VASP's structures and spins, with its own PAW files and its own energies of the elements. It then searched each for a lower electronic state, with the spin free and the atoms held. The structures, the band edges, any change in a larger supercell and any hydrogen-like estimate are taken from the first calculation, so those aren't checked.", "levels_above_valence_band": {"(+1/0)": {"VASP_eV": 1.54, "dft_eV": 1.56, "difference_as_percent_of_the_gap": 0.8}, "(0/−1)": {"VASP_eV": 2.0, "dft_eV": 2.01, "difference_as_percent_of_the_gap": 0.4}}, "formation_energy_from_the_elements_in_mid_gap": {"VASP_eV": 2.44, "dft_eV": 2.38, "difference_as_percent": -2.5}, "search_by_charge": {"+1": "It found no state more than 0.05 eV lower.", "0": "It found no state more than 0.05 eV lower.", "−1": "It found no state more than 0.05 eV lower."}}}, "HSE06": {"method": {"name": "HSE06 supercell at one k-point, with the atoms relaxed from where r²SCAN left them after a search in PBEsol, and corrected for its size, with r²SCAN's changes of energy in a larger supercell of 144 atoms", "program": "Our DFT code, after the semilocal runs in VASP 6.6.1, with our own scripts for the search, the relaxations and the size correction", "known_error": "As it's run here, against 45 measured levels of 3d metals on a site (19 in Si or Ge), this method was 0.18 eV off on average, or 16% of the gap (101% at worst), where guessing mid-gap is 24% off. Any that it didn't find in the gap (7) count as at its edge. That missed our pass mark, since it often mistook the change from one guest to another. As it's run here, 30 levels of 3d metals were 0.18 eV from measured ones on average, or 21% of their mean depth. Any that it didn't find in the gap (5) count as at its edge. The tests of the method as it's run here weren't blind: the calculation, and our rules for which values count, were refined after results on those cases had been seen, though nothing was fitted to them."}, "values": {"host_band_gap_eV": 2.23, "stable_charges": [1, 0, -1, -2], "transition_levels": [{"charges": "+1/0", "above_valence_band_eV": 1.15, "below_conduction_band_eV": 1.08}, {"charges": "0/-1", "above_valence_band_eV": 1.63, "below_conduction_band_eV": 0.6}, {"charges": "-1/-2", "above_valence_band_eV": 2.14, "below_conduction_band_eV": 0.09}], "capture_of_a_carrier": {"charge_before": 0, "captures": "hole", "zero_phonon_line_eV": 1.15, "relaxation_energy_eV": 0.35, "mean_phonon_energy_meV": 78, "huang_rhys_factor": 4.4, "classical_barrier_to_nonradiative_capture_eV": 0.46, "emission_peak_if_radiative_eV": 0.8, "emission_width_at_300_K_eV": 0.41}}}, "DD-RSH-CAM": {"method": {"name": "DD-RSH-CAM supercell at one k-point, with the atoms relaxed from where r²SCAN left them after a search in PBEsol, and corrected for its size, with r²SCAN's changes of energy in a larger supercell of 144 atoms", "program": "Our DFT code, after the semilocal runs in VASP 6.6.1, with our own scripts for the search, the relaxations and the size correction", "known_error": "As it's run here, against 42 measured levels of 3d metals on a site (19 in Si or Ge), this method was 0.23 eV off on average, or 19% of the gap (89% at worst), where guessing mid-gap is 24% off. Any that it didn't find in the gap (7) count as at its edge. That missed our pass mark, since it often mistook the change from one guest to another. It gave no value for 3 more. As it's run here, 27 levels of 3d metals were 0.44 eV from measured ones on average, or 51% of their mean depth. We count that as a miss. Any that it didn't find in the gap (7) count as at its edge. It gave no value for 3 more, which may be the harder ones. The tests of the method as it's run here weren't blind: the calculation, and our rules for which values count, were refined after results on those cases had been seen, though nothing was fitted to them."}, "values": {"host_band_gap_eV": 2.44, "stable_charges": [1, 0, -1, -2], "transition_levels": [{"charges": "+1/0", "above_valence_band_eV": 1.03, "below_conduction_band_eV": 1.41}, {"charges": "0/-1", "above_valence_band_eV": 1.54, "below_conduction_band_eV": 0.9}, {"charges": "-1/-2", "above_valence_band_eV": 2.07, "below_conduction_band_eV": 0.38}]}}}, "formation_energy_from_the_elements_in_mid_gap": {"about": "The guest comes from its element at 0 K, and any atom that it replaces returns to its own, so no compound limits their chemical potentials. The Fermi level is in the middle of HSE06's gap, and each method has its own lowest charge there. The elements have r²SCAN's structures and magnetic orders in each method, but for weak moments and moves worth under 0.05 eV, and any change that r²SCAN found in a larger supercell is added in each. Unless it's noted otherwise, the r²SCAN and rev-vdW-DF2 values are VASP's, shifted by our DFT code's difference from it on single points in r²SCAN. The HSE06 value comes from the same code and supercells as its levels, with no dispersion forces. The rev-vdW-DF2 value comes from single points in VASP on r²SCAN's structures and spins, at each charge within 0.5 eV of the lowest in r²SCAN. HSE06's and rev-vdW-DF2's formation energies haven't been checked against measurements. HSE06's value rests on elemental Mn, and a hybrid is poorly suited to a magnetic metal.", "r²SCAN": {"program": "VASP, shifted towards our DFT code", "charge": 1, "energy_eV": 2.38}, "HSE06": {"program": "our DFT code", "charge": 1, "energy_eV": 3.11, "by_charge_with_fermi_level_at_valence_band_top_eV": {"+1": 2.0, "0": 3.14, "−1": 4.77, "−2": 6.91}}, "rev-vdW-DF2": {"program": "VASP, shifted towards our DFT code", "charge": 1, "energy_eV": 2.41}, "agreement": {"on_the_sign": "they agree", "spread_eV": 0.73, "spread_as_percent_of_the_mean_size": 28}}, "explaining_quantities": {"about": "These are for the first supercell, and the charges that came out stable, except those whose energy is only an estimate. Each functional relaxes from the last one's structure, and stops once it's predicted to gain under 8 meV more (16 in r²SCAN, after its first step), so distances may be a few hundredths of an Å off its own minimum, or still the last one's. One k-point can split bonds that should be equal, by as much as 6% for a soft centre in a narrow gap, and so a splitting of that size doesn't show a real distortion. A guest's move off its site may be false too. Orbitals are Kohn–Sham ones at the supercell's one k-point, which misses the band edges, and count from that functional's own valence-band top with no correction for the cell's charge, so they aren't transition levels. The nearest atoms needn't all be bonded.", "host_band_edges_on_r²SCAN's_structure_with_the_mean_potentials_aligned": {"r²SCAN": {"valence_band_top_eV": 0.0, "conduction_band_bottom_eV": 1.72}, "HSE06": {"valence_band_top_eV": -0.49, "conduction_band_bottom_eV": 1.74}}, "host_static_permittivity_in_r²SCAN_principal_values": [9.9, 9.9, 9.9], "r²SCAN": {"moments_and_shares": "within VASP's atomic spheres", "nearest_atoms_of_the_replaced_atom_Å": {"C": [1.89, 1.89, 1.89, 1.89]}, "by_charge": {"+1": {"nearest_atoms_Å": {"C": [1.91, 1.91, 1.91, 1.91]}, "guest_off_its_site_Å": 0.01, "largest_move_of_a_host_atom_Å": 0.03, "the_cell's_moment_μB": 2, "moment_on_the_guest_μB": 2.23, "highest_filled_orbital": {"eV": -0.28, "percent_on_the_guest": 4}, "lowest_empty_orbital": {"eV": 1.37, "percent_on_the_guest": 54}}, "0": {"nearest_atoms_Å": {"C": [1.95, 1.95, 1.96, 1.96]}, "guest_off_its_site_Å": 0.01, "largest_move_of_a_host_atom_Å": 0.09, "the_cell's_moment_μB": 3, "moment_on_the_guest_μB": 2.88, "highest_filled_orbital": {"eV": 1.08, "percent_on_the_guest": 51}, "lowest_empty_orbital": {"eV": 1.46, "percent_on_the_guest": 53}}, "-1": {"nearest_atoms_Å": {"C": [2.0, 2.0, 2.0, 2.01]}, "guest_off_its_site_Å": 0.0, "largest_move_of_a_host_atom_Å": 0.13, "the_cell's_moment_μB": 4, "moment_on_the_guest_μB": 3.42, "highest_filled_orbital": {"eV": 1.23, "percent_on_the_guest": 50}, "lowest_empty_orbital": {"eV": 1.57, "percent_on_the_guest": 53}}}}, "HSE06": {"moments_and_shares": "Hirshfeld's and Voronoi's, in our DFT code", "nearest_atoms_of_the_replaced_atom_Å": {"C": [1.89, 1.89, 1.89, 1.89]}, "by_charge": {"+1": {"nearest_atoms_Å": {"C": [1.91, 1.91, 1.91, 1.91]}, "guest_off_its_site_Å": 0.01, "largest_move_of_a_host_atom_Å": 0.03, "the_cell's_moment_μB": 2, "moment_on_the_guest_μB": 2.52, "highest_filled_orbital": {"eV": -0.29, "percent_on_the_guest": 2}, "lowest_empty_orbital": {"eV": 1.86, "percent_on_the_guest": 30}}, "0": {"nearest_atoms_Å": {"C": [1.96, 1.96, 1.96, 1.97]}, "guest_off_its_site_Å": 0.01, "largest_move_of_a_host_atom_Å": 0.1, "the_cell's_moment_μB": 3, "moment_on_the_guest_μB": 3.12, "highest_filled_orbital": {"eV": 0.79, "percent_on_the_guest": 23}, "lowest_empty_orbital": {"eV": 1.96, "percent_on_the_guest": 29}}, "-1": {"nearest_atoms_Å": {"C": [2.0, 2.01, 2.02, 2.02]}, "guest_off_its_site_Å": 0.0, "largest_move_of_a_host_atom_Å": 0.14, "the_cell's_moment_μB": 4, "moment_on_the_guest_μB": 3.62, "highest_filled_orbital": {"eV": 0.99, "percent_on_the_guest": 23}, "lowest_empty_orbital": {"eV": 2.12, "percent_on_the_guest": 31}}, "-2": {"nearest_atoms_Å": {"C": [2.06, 2.06, 2.06, 2.07]}, "guest_off_its_site_Å": 0.0, "largest_move_of_a_host_atom_Å": 0.18, "the_cell's_moment_μB": 5, "moment_on_the_guest_μB": 4.12, "highest_filled_orbital": {"eV": 1.23, "percent_on_the_guest": 25}, "lowest_empty_orbital": {"eV": 3.08, "percent_on_the_guest": 3}}}}, "DD-RSH-CAM": {"moments_and_shares": "Hirshfeld's and Voronoi's, in our DFT code", "nearest_atoms_of_the_replaced_atom_Å": {"C": [1.89, 1.89, 1.89, 1.89]}, "by_charge": {"+1": {"nearest_atoms_Å": {"C": [2.01, 2.01, 2.01, 2.01]}, "guest_off_its_site_Å": 0.01, "largest_move_of_a_host_atom_Å": 0.13, "the_cell's_moment_μB": 2, "moment_on_the_guest_μB": 3.61, "highest_filled_orbital": {"eV": -0.27, "percent_on_the_guest": 1}, "lowest_empty_orbital": {"eV": 1.71, "percent_on_the_guest": 18}}, "0": {"nearest_atoms_Å": {"C": [2.02, 2.02, 2.03, 2.03]}, "guest_off_its_site_Å": 0.02, "largest_move_of_a_host_atom_Å": 0.15, "the_cell's_moment_μB": 3, "moment_on_the_guest_μB": 3.81, "highest_filled_orbital": {"eV": 0.62, "percent_on_the_guest": 16}, "lowest_empty_orbital": {"eV": 1.9, "percent_on_the_guest": 20}}, "-1": {"nearest_atoms_Å": {"C": [2.05, 2.05, 2.06, 2.06]}, "guest_off_its_site_Å": 0.0, "largest_move_of_a_host_atom_Å": 0.18, "the_cell's_moment_μB": 4, "moment_on_the_guest_μB": 4.06, "highest_filled_orbital": {"eV": 0.8, "percent_on_the_guest": 16}, "lowest_empty_orbital": {"eV": 2.12, "percent_on_the_guest": 21}}, "-2": {"nearest_atoms_Å": {"C": [2.09, 2.09, 2.09, 2.09]}, "guest_off_its_site_Å": 0.0, "largest_move_of_a_host_atom_Å": 0.21, "the_cell's_moment_μB": 5, "moment_on_the_guest_μB": 4.36, "highest_filled_orbital": {"eV": 1.03, "percent_on_the_guest": 18}, "lowest_empty_orbital": {"eV": 3.33, "percent_on_the_guest": 2}}}}}, "structure": {"host": {"relaxed_in": "r²SCAN", "relaxed_by": "our DFT code", "cell": {"a": 4.357}, "sites": [["Si", "4a", 0, 0, 0], ["C", "4c", 0.25, 0.25, 0.25]], "starting_structure": "a measured one from the Crystallography Open Database"}, "defect_in_r²SCAN": {"supercell_vectors_Å": [[0.0, -4.357, 8.713], [8.713, 0.0, 4.357], [-4.357, 8.713, 0.0]], "the_16_nearest_atoms_from_the_guest_by_charge_Å": {"+1": [["C", -1.1, -1.1, 1.1], ["C", 1.1, -1.11, -1.1], ["C", -1.1, 1.1, -1.1], ["C", 1.1, 1.1, 1.1], ["Si", -0.02, 2.18, 2.19], ["Si", 2.19, 2.18, -0.02], ["Si", 2.19, 0.02, -2.19], ["Si", -2.19, 2.18, 0.02], ["Si", 0.02, 2.19, -2.19], ["Si", -2.19, 0.02, 2.19], ["Si", 2.19, -0.03, 2.19], ["Si", -2.19, -0.03, -2.19], ["Si", 2.19, -2.19, 0.03], ["Si", 0.03, -2.19, 2.19], ["Si", -2.19, -2.2, -0.03], ["Si", -0.03, -2.2, -2.19]], "0": [["C", 1.11, 1.13, 1.14], ["C", -1.11, 1.13, -1.15], ["C", 1.13, -1.09, -1.17], ["C", -1.13, -1.1, 1.17], ["Si", -2.18, -2.16, 0.0], ["Si", 2.18, -2.16, 0.0], ["Si", -2.18, 2.19, 0.01], ["Si", 0.0, -2.17, -2.2], ["Si", 0.0, -2.17, 2.2], ["Si", 2.18, 2.19, -0.01], ["Si", -2.18, 0.0, -2.2], ["Si", 2.19, 0.0, 2.19], ["Si", -0.01, 2.19, 2.19], ["Si", -2.19, 0.01, 2.2], ["Si", 0.01, 2.19, -2.2], ["Si", 2.19, 0.02, -2.2]], "-1": [["C", 1.17, 1.16, 1.12], ["C", -1.17, 1.18, -1.12], ["C", 1.18, -1.17, -1.12], ["C", -1.17, -1.17, 1.13], ["Si", 0.01, 2.18, 2.16], ["Si", -2.19, 0.01, -2.16], ["Si", 0.01, -2.19, -2.16], ["Si", -2.18, -0.01, 2.16], ["Si", -0.01, 2.18, -2.17], ["Si", 2.18, -0.02, -2.17], ["Si", 2.19, 0.0, 2.17], ["Si", -0.02, -2.19, 2.17], ["Si", 2.2, 2.18, 0.0], ["Si", -2.2, -2.19, 0.01], ["Si", -2.2, 2.2, 0.0], ["Si", 2.19, -2.2, 0.0]]}}}, "notes": {"on all the methods": ["Charges from +3 to −3 were calculated, in a supercell of 72 atoms whose images lie 9.7 Å apart. There, at one mean-value k-point, away from Γ, VASP relaxed 51 defect structures with PBEsol, and then, with r²SCAN, the best at each charge that the defect held. A relaxation stops, often at its first step in the second functional, once it is predicted to gain under 4 meV more in the first or 8 meV in the second (16 after its first step), and that gain is counted. One that runs out of steps may have up to 50 meV left. The size correction (after Kumagai and Oba) uses a static permittivity of 9.9. Of the structures in PBEsol, 16 began from random distortions, at charges of +1, 0, −1 and −2. Where PBEsol left other forms near the best there, the lowest few were relaxed in r²SCAN too. That stage found no clearly lower state that is counted.", "Only the nearest neighbours are listed, so longer bonds may be left out.", "Every value leaves out spin–orbit coupling, which in r²SCAN hardly changes the host's gap.", "The host was relaxed with its symmetry kept. On a coarser k-mesh that both codes took, VASP's gap with the supercell's PAW files differs from our DFT code's in HSE06 by +0.004 eV (+0.2%), and in DD-RSH-CAM by +0.025 eV (+1.0%).", "DD-RSH-CAM's share of exact exchange comes from the electronic permittivity in r²SCAN, and wasn't made self-consistent. Fitted to the screening in the random-phase approximation on r²SCAN's bands, its inverse range is 1.45 Å⁻¹.", "The search can still miss a lower structure. In 91 settled defects of a random sample, twelve further random starting structures at each charge that they held lowered the least energy at some Fermi level by over 0.1 eV in 11, in r²SCAN's first supercell. The median of those falls was 0.4 eV (17% of the gap), and the largest 1.9 eV. Counting unstable charges too, 27 of 424 states fell by over 0.1 eV. This record's values include no such further random structures.", "To scale any error here, 0.1 eV is 4.5% of this crystal's gap in HSE06. The tests and other runs of ours that the methods' notes cite mostly used earlier builds of the programs."], "on r²SCAN": ["Aligned by the mean electrostatic potential, HSE06's valence-band top lies 0.49 eV below r²SCAN's, and its conduction-band bottom 0.01 eV above r²SCAN's, whose gap is 1.72 eV with the supercell's settings. Unless it is said below, a deep level stays put while those edges move, so its depth changes by that edge's shift.", "With r²SCAN, VASP also relaxed the states that are stable or nearly so in a larger supercell, of 144 atoms whose images lie 12.7 Å apart, and corrected them likewise. That changed their energies by −0.06 eV at +1, −0.01 eV at 0, 0.00 eV at −1 and −0.04 eV at −2. The results include those changes, while the structures and the relaxation that follows a capture are the first cell's. Any other charge takes the change of the nearest one that was repeated. Counting from the valence-band top, the first cell alone gave (+1/0) at 1.50 eV; (0/−1) at 1.99 eV.", "At a charge of +1, with two unpaired electrons and 83% of the atoms' spin on one Mn, it has 4 C at 1.91 Å, where Si had 4 C at 1.89 Å. At a charge of 0, with three unpaired electrons and 88% of the atoms' spin on one Mn, it has 4 C at 1.96 Å, where Si had 4 C at 1.89 Å. At a charge of −1, with four unpaired electrons and 92% of the atoms' spin on one Mn, it has 4 C at 2.00 Å, where Si had 4 C at 1.89 Å.", "At a charge of 0 the defect can capture a hole from the valence-band top, which frees 1.54 eV. The atoms then move, by 0.7 amu^½ Å in mass-weighted distance, and give 0.32 eV to phonons, so the emission peaks at 1.23 eV. Of that relaxation, 0.10 eV is the correction for the cell's size, mostly for the ions' polarisation beyond it. The motion and its forces are only those within the cell. By the forces that set off that motion, the phonons' mean energy is 79 meV, and so the Huang–Rhys factor is 4.0. That makes the band 0.37 eV wide at half its height in the cold, and 0.39 eV at 300 K. The two states' parabolas cross 1.2 eV up, which is the classical barrier to capture without light. Any error in HSE06's gap passes into these energies. Stiff modes rule the phonons' mean energy, so the Huang–Rhys factor is a lower bound. This isn't the light of a transition within Mn's own d or f shells, which wasn't calculated. In our tests of an earlier version of this method in GaN, emission peaks were 0.15 to 0.9 eV too low, or 4 to 26% of its gap.", "Where Mn has a partly filled d or f shell, its levels are less sure, since r²SCAN misplaces such a shell.", "No formation energy is given at a charge of +3 or −3, where the spin that lay lowest in PBEsol had some of its charge in a band, so that the one that was kept may be an excited state.", "The chemical potentials rest on energies at 0 K in r²SCAN, by our DFT code, of the elements, the host and any competing phases, each relaxed within its symmetry and searched for lower magnetic states in small cells. Those phases were picked from lists of known and predicted crystals by earlier calculations and learned potentials' estimates, so one may have been missed. Unmeasured cells that seem to be only the host with a little of the guest weren't counted."], "on HSE06": ["Our DFT code then relaxed the perfect cell and eight of the defect's structures in HSE06, on the same lattice. The perfect cell's atoms hardly moved. The valence-band top is the perfect cell's highest level, moved by HSE06's step from its k-point to the true top, and the gap of 2.2 eV is HSE06's by our DFT code.", "At each structure's end our DFT code searched for a lower electronic state, with the net spin free. The atoms were held in that search, so it can miss a state that is lower only once they have moved. At a charge of +3 it found a state 0.39 eV lower, with a net moment of 2.0 μB, which isn't counted, since a carrier is in a band or a wide orbital there, which gains too much by exchange with itself in so small a cell. At a charge of −3 it found a state 1.13 eV lower, with a net moment of 4.0 μB, which isn't counted, since a carrier is in a band or a wide orbital there, which gains too much by exchange with itself in so small a cell.", "With r²SCAN, VASP also relaxed the states that are stable or nearly so in a larger supercell, of 144 atoms whose images lie 12.7 Å apart, and corrected them likewise. That changed their energies by −0.06 eV at +1, −0.01 eV at 0, 0.00 eV at −1 and −0.04 eV at −2. HSE06 wasn't run in that cell, and its energies at those charges are given the same changes. Any other charge takes the change of the nearest one that was repeated.", "Counting from the valence-band top, the study from r²SCAN's energies, in the same gap, has (+1/0) at 1.54 eV; (0/−1) at 2.00 eV.", "At a charge of +1, with two unpaired electrons and 81% of the atoms' spin on one Mn, it has 4 C at 1.91 Å, where Si had 4 C at 1.89 Å. At a charge of 0, with three unpaired electrons and 87% of the atoms' spin on one Mn, it has 4 C at 1.96 Å, where Si had 4 C at 1.89 Å. At a charge of −1, with four unpaired electrons and 88% of the atoms' spin on one Mn, it has 4 C at 2.01 Å, where Si had 4 C at 1.89 Å. At a charge of −2, with five unpaired electrons and 82% of the atoms' spin on one Mn, it has 4 C at 2.07 Å, where Si had 4 C at 1.89 Å.", "The defect's own relaxation in HSE06 gained 0.05 eV at +3, 0.00 eV at +1, 0.01 eV at 0, 0.01 eV at −1, 0.01 eV at −2 and 0.01 eV at −3.", "The atoms then move, by 0.7 amu^½ Å in mass-weighted distance, and give 0.35 eV to phonons, so the emission peaks at 0.80 eV. Of that relaxation, 0.11 eV is the correction for the cell's size, mostly for the ions' polarisation beyond it. The motion and its forces are only those within the cell. By the forces that set off that motion, the phonons' mean energy is 78 meV, and so the Huang–Rhys factor is 4.4. That makes the band 0.39 eV wide at half its height in the cold, and 0.41 eV at 300 K. The two states' parabolas cross 0.46 eV up, which is the classical barrier to capture without light. Any error in HSE06's gap passes into these energies. Stiff modes rule the phonons' mean energy, so the Huang–Rhys factor is a lower bound. This isn't the light of a transition within Mn's own d or f shells, which wasn't calculated. This hybrid's light, as it's calculated here, wasn't checked against measurement.", "Where Mn has a partly filled d or f shell, its levels are less sure, since its starting structures and spins come from semilocal functionals, and a hybrid too can misplace such a shell. That near the conduction-band bottom, and at so high a charge, (−1/−2) may not lie in the gap at all, given the error of the correction for the cell's size."], "on DD-RSH-CAM": ["Our DFT code then relaxed the perfect cell and eight of the defect's structures in DD-RSH-CAM, on the same lattice. The perfect cell's atoms hardly moved. The valence-band top is the perfect cell's highest level, moved by DD-RSH-CAM's step from its k-point to the true top, and the gap of 2.4 eV is DD-RSH-CAM's by our DFT code. DD-RSH-CAM's share of exact exchange falls from 100% at short range to 15% at long range, which is the inverse of the crystal's electronic permittivity, and is half way between at 0.3 Å.", "At each structure's end our DFT code searched for a lower electronic state, with the net spin free. The atoms were held in that search, so it can miss a state that is lower only once they have moved. At a charge of +3 it found a state 1.57 eV lower, with a net moment of 2.0 μB, which isn't counted, since a carrier is in a band or a wide orbital there, which gains too much by exchange with itself in so small a cell.", "With r²SCAN, VASP also relaxed the states that are stable or nearly so in a larger supercell, of 144 atoms whose images lie 12.7 Å apart, and corrected them likewise. That changed their energies by −0.06 eV at +1, −0.01 eV at 0, 0.00 eV at −1 and −0.04 eV at −2. DD-RSH-CAM wasn't run in that cell, and its energies at those charges are given the same changes. Any other charge takes the change of the nearest one that was repeated.", "Counting from the valence-band top, the study from r²SCAN's energies, in HSE06's gap of 2.2 eV, has (+1/0) at 1.54 eV; (0/−1) at 2.00 eV. That puts (+1/0) 0.68 eV and (0/−1) 0.22 eV below HSE06's conduction-band bottom.", "At a charge of +1, with two unpaired electrons and 69% of the atoms' spin on one Mn, it has 4 C at 2.01 Å, where Si had 4 C at 1.89 Å. At a charge of 0, with three unpaired electrons and 80% of the atoms' spin on one Mn, it has 4 C at 2.02 Å, where Si had 4 C at 1.89 Å. At a charge of −1, with four unpaired electrons and 88% of the atoms' spin on one Mn, it has 4 C at 2.05 Å, where Si had 4 C at 1.89 Å. At a charge of −2, with five unpaired electrons and 87% of the atoms' spin on one Mn, it has 4 C at 2.09 Å, where Si had 4 C at 1.89 Å.", "In DD-RSH-CAM some of the charge is in a band at a charge of −3, so that state is left out.", "The defect's own relaxation in DD-RSH-CAM gained 0.07 eV at +3, 0.21 eV at +1, 0.13 eV at 0, 0.09 eV at −1 and 0.05 eV at −2.", "Of that relaxation, 0.11 eV is the correction for the cell's size, mostly for the ions' polarisation beyond it. The motion and its forces are only those within the cell. By the forces that set off that motion, the phonons' mean energy is 82 meV, and so the Huang–Rhys factor is 3.1. That makes the band 0.34 eV wide at half its height in the cold, and 0.36 eV at 300 K. The two states' parabolas cross 1.3 eV up, which is the classical barrier to capture without light. Any error in DD-RSH-CAM's gap passes into these energies. Stiff modes rule the phonons' mean energy, so the Huang–Rhys factor is a lower bound. This isn't the light of a transition within Mn's own d or f shells, which wasn't calculated. This hybrid's light, as it's calculated here, wasn't checked against measurement.", "Where Mn has a partly filled d or f shell, its levels are less sure, since its starting structures and spins come from semilocal functionals, and a hybrid too can misplace such a shell."]}, "run_times": ["HSE06 single point, with a search for lower states, in our DFT code (72 atoms): 85 s on 8 vCPUs (AMD EPYC).", "HSE06 relaxation, with a search for lower states, in our DFT code (72 atoms): 34 s on 8 vCPUs (AMD EPYC).", "HSE06 band edges of the host in our DFT code (2 atoms): 5 s on 16 vCPUs (AMD EPYC).", "HSE06 relaxation, with a search for lower states, in our DFT code, 8 runs (72 atoms): 13 to 24 s each on one H200.", "DD-RSH-CAM single point, with a search for lower states, in our DFT code (72 atoms): 107 s on 8 vCPUs (AMD EPYC).", "DD-RSH-CAM relaxation, with a search for lower states, in our DFT code (72 atoms): 48 s on 8 vCPUs (AMD EPYC).", "DD-RSH-CAM band edges of the host in our DFT code (2 atoms): 7 s on 16 vCPUs (AMD EPYC).", "DD-RSH-CAM relaxation, with a search for lower states, in our DFT code, 8 runs (72 atoms): 23 to 54 s each on one H200.", "HSE06 single point, with a search for lower states, in our DFT code (72 atoms): 13 s on one H200.", "DD-RSH-CAM single point, with a search for lower states, in our DFT code (72 atoms): 34 s on one H200.", "HSE06 single point of a reference in our DFT code, 2 runs (2 to 29 atoms): 7 to 1,028 s each on 8 vCPUs (AMD EPYC, Intel Xeon).", "r²SCAN single point, with a search for lower states, in our DFT code, 4 runs (72 atoms): 32 to 84 s each on 8 vCPUs (AMD EPYC, Intel Xeon).", "r²SCAN single point of a reference in our DFT code, 2 runs (2 to 29 atoms): 2 to 75 s each on 8 vCPUs (AMD EPYC)."]}